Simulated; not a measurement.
{"formula": "InSnSe3", "space_group": "P-1", "property": "Seebeck coefficient against doping and temperature", "of": {"carriers": "electrons"}, "method": {"name": "Boltzmann equation at a constant relaxation time, on r²SCAN's bands with spin–orbit coupling and without rVV10", "program": "The DFT code and BoltzTraP2 26.3.1", "known_error": "In our tests on six undoped semimetals at 300 K, it had the wrong sign in four, and missed the measured coefficients by 9 to 177 μV/K. In later tests with the DFT code on ScAs and WSi₂, whose bands overlap by over 1 eV, it had the right signs, and missed their small coefficients by up to 7 μV/K. Our only test on a doped crystal whose bands overlap by over 0.1 eV in r²SCAN was Cu₃SbSe₄, which is really a semiconductor, and there it missed measured coefficients by up to 340 μV/K."}, "notes": ["Each mass is that of one parabolic band with as many electrons and the same conductivity or Seebeck coefficient. Those are of the electrons alone, and count the undoped crystal's own among them.", "The values without an axis are for grains of all orientations side by side. In so low a symmetry the axes are the conductivity's principal ones, which are found anew at each doping and temperature.", "While one sign of carrier conducts, the coefficient depends on how the relaxation time changes with energy, and not on its length. The second set of values has scattering in proportion to the density of states, which in doped crystals missed measurements by more, nearly always falling short, and sometimes had the wrong sign. Among undoped semimetals it had the measured sign in CoSi, NbP, NbAs, TaAs and ScAs, but on r²SCAN's bands not in Fe₂VAl.", "Doping only moves the Fermi level in the static crystal's bands, which is crude at 10²¹ per cm³. Phonon drag and polarons are left out, and whether the crystal can be so doped or so heated isn't calculated."], "caution": "Some of these results are doubtful; see the notes after them.", "values": {"net_doping_per_cm3": [1e+18, 1e+19, 1e+20, 1e+21], "seebeck_coefficient_microvolt_per_K": {"300 K": [0, 1, 1, 5], "600 K": [1, 1, 2, 4], "900 K": [1, 1, 1, 2]}, "seebeck_coefficient_with_scattering_by_density_of_states_microvolt_per_K": {"300 K": [7, 6, 6, -7], "600 K": [9, 9, 7, -20], "900 K": [4, 4, 2, -25]}, "seebeck_coefficient_by_axis_microvolt_per_K": {"best conducting": {"300 K": [-2, -2, -1, 2], "600 K": [-3, -3, -3, -2], "900 K": [-5, -5, -5, -6]}, "second": {"300 K": [6, 6, 7, 13], "600 K": [12, 12, 13, 22], "900 K": [20, 20, 20, 29]}, "third": {"300 K": [8, 8, 9, 15], "600 K": [16, 16, 17, 28], "900 K": [22, 23, 24, 37]}}, "conductivity_over_relaxation_time_1e18_per_ohm_m_s": {"300 K": [100, 100, 100, 96], "600 K": [99, 99, 99, 97], "900 K": [98, 98, 98, 97]}, "conductivity_over_relaxation_time_by_axis_1e18_per_ohm_m_s": {"best conducting": {"300 K": [230, 230, 230, 220], "600 K": [220, 220, 220, 220], "900 K": [220, 220, 220, 230]}, "second": {"300 K": [42, 42, 42, 37], "600 K": [41, 41, 41, 36], "900 K": [40, 40, 40, 35]}, "third": {"300 K": [35, 35, 34, 30], "600 K": [34, 34, 34, 29], "900 K": [34, 34, 33, 28]}}, "undoped_seebeck_coefficient_microvolt_per_K": {"300 K": 0, "600 K": 1, "900 K": 1}, "undoped_seebeck_coefficient_with_scattering_by_density_of_states_microvolt_per_K": {"300 K": 7, "600 K": 9, "900 K": 4}, "undoped_seebeck_coefficient_by_axis_microvolt_per_K": {"best conducting": {"300 K": -2, "600 K": -3, "900 K": -5}, "second": {"300 K": 6, "600 K": 12, "900 K": 20}, "third": {"300 K": 8, "600 K": 16, "900 K": 22}}, "undoped_conductivity_over_relaxation_time_1e18_per_ohm_m_s": {"300 K": 100, "600 K": 99, "900 K": 98}, "undoped_conductivity_over_relaxation_time_by_axis_1e18_per_ohm_m_s": {"best conducting": {"300 K": 230, "600 K": 220, "900 K": 220}, "second": {"300 K": 42, "600 K": 41, "900 K": 40}, "third": {"300 K": 35, "600 K": 34, "900 K": 34}}, "undoped_carriers_of_each_sign_per_cm3": {"300 K": 8.8e+20, "600 K": 9e+20, "900 K": 9.3e+20}, "fermi_level_above_the_conduction_band_bottom_eV": {"300 K": [0.85, 0.85, 0.86, 0.96], "600 K": [0.85, 0.85, 0.86, 0.96], "900 K": [0.85, 0.85, 0.86, 0.97]}, "conductivity_mass_in_electron_masses": {"300 K": [0.47, 0.48, 0.48, 0.55], "600 K": [0.49, 0.49, 0.49, 0.57], "900 K": [0.51, 0.51, 0.52, 0.59]}, "seebeck_mass_in_electron_masses": {"300 K": [0.79, 0.79, 0.78, 0.69], "600 K": [0.75, 0.75, 0.74, 0.67], "900 K": [0.69, 0.69, 0.69, 0.62]}, "overlap_of_these_bands_eV": 1.19}, "structure": {"cell": {"a": 6.112, "b": 6.904, "c": 7.627, "alpha": 106.95, "beta": 90.55, "gamma": 115.24}, "sites": [["In", "2i", 0.2579, 0.1628, 0.4046], ["Sn", "2i", 0.4007, 0.174, 0.9069], ["Se", "2i", 0.1736, 0.8483, 0.069], ["Se", "2i", 0.188, 0.8536, 0.5748], ["Se", "2i", 0.5093, 0.4976, 0.2616]], "relaxed_in": "r²SCAN+rVV10", "starting_structure": "a calculated one from the Alexandria database"}, "ground_state": {"method": "r²SCAN+rVV10", "program": "dft", "energy_above_hull_meV_per_atom": 65, "magnetic_order": "none"}, "notes_on_the_results": {"notes": ["The undoped crystal's own electrons and holes change the coefficient by 10 μV/K or more up to 10²¹ per cm³ at 300 K, up to 10²¹ at 600 K and up to 10²¹ at 900 K, and the second set's often at heavier doping and lower temperature too. Those values, of which some even have their sign reversed, hang on the overlap, and on giving electrons and holes the same relaxation time. r²SCAN can close a real gap. HSE06 gives these bands no gap.", "The bands have an overlap of 1.19 eV, against an overlap of 1.20 eV without spin–orbit coupling. A narrow gap or an overlap can change much with the method, and these results with it.", "Within 0.3 eV of their bottom, the conduction bands have minima at Γ (one valley).", "BoltzTraP2 interpolated the bands from 623 k-points that symmetry leaves distinct, and misses further points in and around the overlap by about 2 meV.", "If the real crystal has a gap, even HSE06 may leave it too narrow or closed, since the structure was relaxed without one, which can move the bonds that set it.", "The undoped values hang on the overlap, and the coefficient above all on the assumption that electrons and holes have the same relaxation time.", "No doping that was calculated gives the coefficient the carriers' own sign, so they have no power factor."]}, "run_times": {"this_property": ["r²SCAN single point (10 atoms, 48 k-points): 30 s on 4 vCPUs (AMD EPYC).", "r²SCAN single point (10 atoms, 336 k-points): 22 s on 16 vCPUs (AMD EPYC).", "r²SCAN single point with band energies (10 atoms, 192 k-points, bands at 454 k-points): 29 s on 16 vCPUs (AMD EPYC).", "r²SCAN+SOC single point with band energies, 5 runs (10 atoms, 210 k-points): from 39 s (bands at 92 k-points) to 2.1 min (bands at 149 k-points) on 16 vCPUs, summing to 5.8 min.", "BoltzTraP2, band interpolation and Boltzmann transport (10 atoms, 10 bands, 623 irreducible k-points): 8 s on 4 vCPUs (Intel Xeon).", "BoltzTraP2, band interpolation and search for valleys (10 atoms, 10 bands, 623 irreducible k-points): 5 s on 4 vCPUs (Intel Xeon).", "Together these used 1.8 vCPU-hours."]}}